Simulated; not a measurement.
{"formula": "KNa3Au2Sb2", "space_group": "Pm", "property": "spin–orbit splittings at the band edges", "method": {"name": "r²SCAN with spin–orbit coupling", "program": "dft", "known_error": "In our tests on 11 semiconductors with no atom heavier than tellurium, r²SCAN's split-off energies were typically 5% under the measured ones (in Carrier and Wei, arXiv:cond-mat/0403409), while its gaps are usually too narrow, and its spin splittings have had only one test against measurement (Sakano et al., arXiv:1205.3005)."}, "notes": ["The bands, and so the gap, were made self-consistent with spin–orbit coupling, with no atom moved.", "Coordinates of k are in the reciprocal axes of the conventional cell.", "The remaining notes are on the crystal's structure and ground state.", "Without spin–orbit coupling, a narrow gap in r²SCAN+rVV10 of a compound of Sb, Te, Hg or Tl can be too wide as well as too narrow.", "With spin–orbit coupling a gap in r²SCAN+rVV10 is usually too narrow, so it needn't be nearer the real one than the gap without."], "values": {"r²SCAN_gap_without_the_coupling_eV": 0.61, "r²SCAN_gap_with_the_coupling_eV": 0.5, "valence_top_at": "zone-boundary point k = (0.5, 0, −0.5)", "conduction_bottom_at": "near k = (0, 0.01, 0)", "valence_spin_splitting_meV": 0, "valence_spin_splitting_coefficient_α_eV_Å": "under 0.05", "conduction_spin_splitting_meV": 12, "conduction_spin_splitting_coefficient_α_eV_Å": 0.54}, "structure": {"cell": {"a": 5.863, "b": 5.923, "c": 6.429, "beta": 103.01}, "sites": [["K", "1a", 0, 0, 0], ["Na", "1a", 0.3685, 0, 0.6616], ["Na", "1b", 0.071, 0.5, 0.3189], ["Na", "1b", 0.699, 0.5, 0.6452], ["Au", "2c", 0.5422, 0.2531, 0.1614], ["Sb", "1a", 0.8106, 0, 0.4618], ["Sb", "1b", 0.2622, 0.5, 0.8605]], "relaxed_in": "r²SCAN+rVV10", "starting_structure": "a calculated one from the Open Quantum Materials Database"}, "ground_state": {"method": "r²SCAN+rVV10", "program": "dft", "energy_above_hull_meV_per_atom": 18, "magnetic_order": "none"}, "notes_on_the_results": {"notes": ["Without the coupling, neither edge is a threefold level that lies clear of the other bands, so no split-off energy is given.", "Spins at the valence edge: the band's two branches lie within 1 meV of each other. Near the zone-boundary point k = (0.5, 0, −0.5) they have no splitting that is linear in k, or one with a coefficient under 0.05 eV Å. The fit gives about 0.041, which is too small to be resolved here.", "Spins at the conduction edge: the band's two branches lie 12 meV apart. The edge lies 0.011 Å⁻¹ from Γ, where time reversal makes them meet, and 1.4 meV lower than the band there. Near Γ they part by 2αk, with a linear coefficient α of 0.54 eV Å along [0 1 0], 0.15 along [3 0 1], and next to nothing at right angles to both. The spins keep mostly to one axis, roughly along [3 0 −2]. Their component along it makes up 93% of their squared length, with each direction of k weighted by its splitting squared. Rashba's pattern makes up 36% of the spins' squared length, with the same weights."]}, "run_times": {"this_property": ["r²SCAN single point, 2 runs (8 atoms): 16 s (40 k-points) and 20 s (200 k-points) on 4 vCPUs (Intel Xeon).", "r²SCAN single point with band energies (8 atoms, 120 k-points, bands at 175 k-points): 13 s on 16 vCPUs (Intel Xeon).", "r²SCAN single point with band energies (8 atoms, 120 k-points, bands at 10 k-points): 14 s on 4 vCPUs (Intel Xeon).", "r²SCAN+SOC single point with band energies (8 atoms, 72 k-points, with a search for the band edges over many further k-points): 33 s on 16 vCPUs (Intel Xeon).", "Together these used 16 vCPU-minutes."]}}